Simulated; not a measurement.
{"formula": "K2SiO2(NH2)2", "space_group": "P2_1/c", "property": "band gap under pressure", "method": {"name": "r²SCAN, from cells of slightly less and more volume with the shape and atoms relaxed, at 0 K", "program": "dft", "known_error": "In our tests of r²SCAN on nine mostly stiff crystals without moments, the gap's dE/d ln V was on average 1.0 eV from the measured one and its dE/dP 7 meV per GPa, though a soft crystal's error per GPa can be many times that."}, "notes": ["The remaining notes are on the crystal's structure and ground state.", "The gap in r²SCAN is typically 20 to 30% too narrow, by our tests."], "structure": {"cell": {"a": 6.621, "b": 9.942, "c": 7.582, "beta": 90.99}, "sites": [["K", "4e", 0.1523, 0.0647, 0.3403], ["K", "4e", 0.163, 0.6941, 0.5241], ["Si", "4e", 0.2885, 0.0768, 0.7543], ["O", "4e", 0.1016, 0.1661, 0.6816], ["O", "4e", 0.2803, 0.5792, 0.2001], ["N", "4e", 0.2857, 0.0951, 0.9863], ["N", "4e", 0.4734, 0.6384, 0.813], ["H", "4e", 0.246, 0.1878, 0.0327], ["H", "4e", 0.4124, 0.0687, 0.0552], ["H", "4e", 0.4449, 0.6219, 0.9432], ["H", "4e", 0.4483, 0.7378, 0.7872]], "relaxed_in": "r²SCAN", "starting_structure": "a calculated one from the Materials Project"}, "values": {"gap_slope_with_pressure_meV_per_GPa": 181, "gap_slope_with_log_volume_eV": -5.4, "least_direct_gap_slope_with_log_volume_eV": -5.08, "hydrostatic_bulk_modulus_GPa": 29.8}, "ground_state": {"method": "r²SCAN", "program": "dft", "energy_above_hull_meV_per_atom": 0, "band_gap_eV": 4.67, "magnetic_order": "none"}, "notes_on_the_results": {"notes": ["With 2% less and more volume (steps of 0.02 in ln V), and the shape and atoms relaxed, the pressure changes by +0.64 and −0.55 GPa, which is a bulk modulus of 29.8 GPa. Each 1% of volume changes a by 0.54%, b by 0.24% and c by 0.22%, and the angles too.", "The r²SCAN gap changes by +108 meV when squeezed and by −108 meV when stretched, so dE/d ln V is −5.40 eV and dE/dP is 181.4 meV per GPa.", "The least direct gap changes by +102 meV when squeezed and by −101 meV when stretched, so its dE/d ln V is −5.08 eV and its dE/dP is 170.7 meV per GPa."]}, "run_times": {"this_property": ["r²SCAN relaxation in a fixed cell, 7 runs (44 atoms, 80 k-points): from 20 s (2 steps) to 41 s (7 steps) on 16 vCPUs (AMD EPYC), summing to 3.9 min.", "r²SCAN single point with band energies, 3 runs (44 atoms, 24 k-points): from 16 s to 18 s (both of those: bands at 41 k-points) on 16 vCPUs (AMD EPYC), summing to 51 s.", "Together these used 76 vCPU-minutes."]}}